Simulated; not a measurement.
{"formula": "BaFeMo2O8", "space_group": "C2/m", "property": "Bader charges", "method": {"name": "r²SCAN+U (U = 2.5 eV on Fe and 2.7 eV on Mo), with Bader's analysis of the density", "program": "our DFT code", "known_error": "In our tests on over 100 crystals, our DFT code's and VASP's mean charges of an element differed by 0.01 e in the median, and by about 0.3 e at most, in perchlorates, where our DFT code's match a calculation with all the electrons."}, "notes": ["Sites are numbered by element in the order of the structure's list, and are given only where an element's atoms differ by 0.05 e or more.", "A Bader charge is not an oxidation state: in a salt it's usually smaller, and in an alloy it also counts how the atoms share the space.", "Our own script averages the atoms' charges, and gives any maximum of the density on a bond between two like atoms of a non-metal or metalloid to those atoms.", "The remaining notes are on the crystal's structure and ground state.", "In our tests on oxides, the gap in r²SCAN with a U missed measured ones by 0.5 eV on average, and was about as often too wide as too narrow.", "r²SCAN+U can choose the wrong magnetic order, or give one to a crystal that really has none.", "With a U, an order of the d orbitals can distort a crystal far more than it really does."], "caution": "The crystal's structure or ground state is in some doubt; see the notes after the results.", "structure": {"cell": {"a": 9.983, "b": 5.801, "c": 7.087, "beta": 90.79}, "sites": [["Ba", "2a", 0, 0, 0], ["Fe", "2c", 0, 0, 0.5], ["Mo", "4i", 0.335, 0, 0.2441], ["O", "4i", 0.1667, 0, 0.3184], ["O", "4i", 0.3312, 0, 0.9972], ["O", "8j", 0.0792, 0.2464, 0.6833]], "relaxed_in": "r²SCAN+U (U = 2.5 eV on Fe and 2.7 eV on Mo)", "starting_structure": "a calculated one from the Alexandria database"}, "values": {"mean_charges_e": {"Ba": 1.68, "Fe": 1.61, "Mo": 2.74, "O": -1.1}, "charges_of_unlike_sites_e": {"O1": -1.11, "O2": -1.04, "O3": -1.12}, "mean_basin_volumes_Å3": {"Ba": 24.7, "Fe": 9.2, "Mo": 11.3, "O": 17.7}}, "ground_state": {"method": "r²SCAN+U", "program": "our DFT code", "energy_above_hull_meV_per_atom": 39, "magnetic_order": "ferromagnetic", "kind_of_order_is_decided_in_this_method": false}, "notes_on_the_results": {"notes": ["The basins leave out 4% of the cell, where the density is under 0.001 electrons per bohr³.", "The remaining notes are on the crystal's structure and ground state.", "The crystal's relaxation began in space group P-3m1 with 12 atoms in the primitive cell, and didn't keep that symmetry.", "The magnetic order is undecided, since the lowest states are too close to rank with confidence.", "The gap depends on the order: in r²SCAN+U and on the same k-points, another state, with opposed spins and no net moment, has a gap that is 0.16 eV wider."]}, "run_times": {"this_property": ["Our DFT code, r²SCAN+U single point with Bader charges (12 atoms, 192 k-points, spin-polarised): 33 s on 16 vCPUs (AMD EPYC)."]}}